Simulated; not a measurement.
{"formula": "CaTi4S8", "space_group": "R-3m", "property": "electric field gradients and quadrupole couplings", "method": {"name": "r²SCAN", "program": "dft", "known_error": "In our tests on 74 crystals, none a known magnet or with a U, 83 quadrupole couplings lay typically 10% from the measured ones, but small ones can be far off, and in four salts with nearly degenerate d orbitals Fe's Mössbauer splittings were mostly 1.6 to 3 times too large."}, "notes": ["The gradients are for atoms at rest. Vzz is the tensor's principal value of largest size. A coupling is the size of eQVzz/h, for the isotope's tabulated quadrupole moment Q (Stone, IAEA, INDC(NDS)-0833, 2021). A site's number counts its element's sites in the structure's order.", "The gradients are those of the magnetic state, whose order, uneven filling of the orbitals or slight distortion can give a site a gradient or an asymmetry that the structure's symmetry forbids. Where it makes a site's atoms differ, the largest is given. An NQR line leaves out the hyperfine field of that order, which would split it.", "The remaining notes are on the crystal's structure and ground state.", "Without a U, r²SCAN can turn an insulating sulfide or selenide with moments into a metal, as r²SCAN did GaV₄S₈ in our tests, though most such metals had no gap in HSE06 either."], "caution": "Some of these results are doubtful; see the notes after them.", "values": {"sites": {"Ca": {"Vzz_1e21_V_per_m2": -0.05, "asymmetry": 0.0, "isotope": "43Ca", "quadrupole_coupling_size_MHz": 0.048, "highest_NQR_line_MHz": 0.01}, "Ti1": {"Vzz_1e21_V_per_m2": 2.15, "asymmetry": 0.0, "Vzz_axis": "along c", "isotope": "49Ti", "quadrupole_coupling_size_MHz": 12.9, "highest_NQR_line_MHz": 2.76}, "Ti2": {"Vzz_1e21_V_per_m2": 1.49, "asymmetry": 0.51, "Vzz_axis": "at 41° to its shortest bond (to S)", "isotope": "49Ti", "quadrupole_coupling_size_MHz": 8.88, "highest_NQR_line_MHz": 1.85}, "S1": {"Vzz_1e21_V_per_m2": -1.36, "asymmetry": 0.0, "isotope": "33S", "quadrupole_coupling_size_MHz": 2.28, "highest_NQR_line_MHz": 1.14}, "S2": {"Vzz_1e21_V_per_m2": -1.74, "asymmetry": 0.35, "isotope": "33S", "quadrupole_coupling_size_MHz": 2.92, "highest_NQR_line_MHz": 1.49}}}, "structure": {"cell": {"a": 7.248, "c": 17.287}, "sites": [["Ca", "3a", 0, 0, 0], ["Ti", "3b", 0, 0, 0.5], ["Ti", "9e", 0.5, 0, 0], ["S", "6c", 0, 0, 0.2573], ["S", "18h", 0.1548, 0.8452, 0.5833]], "relaxed_in": "r²SCAN", "starting_structure": "a calculated one from the Alexandria database"}, "ground_state": {"method": "r²SCAN", "program": "dft", "energy_above_hull_meV_per_atom": 56, "magnetic_order": "ferromagnetic", "kind_of_order_is_decided_in_this_method": false}, "notes_on_the_results": {"notes": ["At Ca, S1 and S2, a coarser mesh of k-points may change the gradient by up to a quarter, or by 0.04 × 10²¹ V/m² where it is small.", "The remaining notes are on the crystal's structure and ground state.", "The crystal lies 56 meV per atom above another structure of this formula, one from the Materials Project in space group R-3m too but with its atoms arranged differently.", "The magnetic order is undecided, since the lowest states are too close to rank with confidence. DFT often gives a metal weak moments that the real one lacks, so this one's may not be real."]}, "run_times": {"this_property": ["r²SCAN single point with electric field gradients, 2 runs (13 atoms, spin-polarised): 19 s (7×7×7 k-mesh) and 23 s (9×9×9 k-mesh) on 16 vCPUs (Intel Xeon)."]}}